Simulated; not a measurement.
{"formula": "V4CrNi", "space_group": "P4/mmm", "property": "plasma frequency and Fermi velocity", "method": {"name": "r²SCAN", "program": "The DFT code and BoltzTraP2 26.3.1", "known_error": "In our tests on 28 metals, its plasma frequencies missed the measured ones by 13% in the median and were mostly too high, most of all in the magnets Fe and FeSn, at 1.7 and 2.6 times the measured."}, "notes": ["BoltzTraP2 interpolated the bands from 4224 irreducible k-points. The sums over the Fermi surface are at 300 K, without spin–orbit coupling, averaged over magnetic domains. The plasma frequency is Drude's, unscreened. All electrons are taken to have one mean free path λ, which isn't calculated. Correlations that make electrons heavier are left out.", "These are the figures of the magnetic order that is given, and can change much with that order.", "The remaining notes are on the crystal's structure and ground state.", "r²SCAN puts the magnetic metals Cr, Fe and Co too low in energy beside many of their compounds, so one that has been made can seem unstable, most of all where that element is among its competing phases.", "r²SCAN can give a metal moments that are too large, or that the real one lacks, and can choose the wrong order."], "structure": {"cell": {"a": 2.938, "c": 8.737}, "sites": [["V", "2g", 0, 0, 0.335], ["V", "2h", 0.5, 0.5, 0.1625], ["Cr", "1a", 0, 0, 0], ["Ni", "1d", 0.5, 0.5, 0.5]], "relaxed_in": "r²SCAN", "starting_structure": "a calculated one from the Alexandria database"}, "values": {"plasma_frequency_eV": 3.41, "rms_fermi_velocity_1e5_m_per_s": 2.48, "resistivity_times_mean_free_path_1e-16_ohm_m2": 12.1, "lowest_plasma_frequency_eV": 3.11, "highest_plasma_frequency_eV": 3.55, "resistivity_times_mean_free_path_along_best_axis_1e-16_ohm_m2": 11.5, "resistivity_times_mean_free_path_along_worst_axis_1e-16_ohm_m2": 13.7}, "ground_state": {"method": "r²SCAN", "program": "dft", "energy_above_hull_meV_per_atom": 84, "magnetic_order": "antiferromagnetic"}, "notes_on_the_results": {"notes": ["The plasma frequency is 3.55 eV in the ab plane and 3.11 along c, with a root mean square of 3.41. On their own k-mesh, these sums have 0.91 states per eV and atom at the Fermi level.", "The resistivity times λ is 11.5 × 10⁻¹⁶ Ω m² in the ab plane and 13.7 along c, with a harmonic mean of 12.1."]}, "run_times": {"this_property": ["r²SCAN single point with band energies, 21 runs (12 atoms, 576 k-points, spin-polarised): from 29 s (bands at 243 k-points) to 71 s (bands at 290 k-points) on 16 vCPUs, summing to 15 min.", "BoltzTraP2, band interpolation and Boltzmann transport, 4 runs (12 atoms, 26 bands): from 8 s (100 irreducible k-points) to 27 s (1,584 irreducible k-points) on 4 vCPUs (AMD EPYC), summing to 56 s.", "BoltzTraP2, band interpolation and Boltzmann transport (12 atoms, 26 bands, 4,224 irreducible k-points): 86 s on 32 vCPUs (AMD EPYC).", "Together these used 4.9 vCPU-hours."]}}